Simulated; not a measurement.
{"formula": "Ca4BiI5", "space_group": "C2/m", "property": "orbital make-up of the electronic states", "method": {"name": "r²SCAN+rVV10, with Löwdin's projections of the states", "program": "our DFT code", "known_error": "In our tests on 61 crystals, our DFT code and VASP agreed within 0.05 eV on a centre and 1 point on a share nine times in ten, but another choice of orbitals often changes a share by 10 to 60% of itself, and typically moves a centre by 0.1 eV, or by 0.3 for an early metal's d and 0.7 for a metal's p."}, "notes": ["Our DFT code projects the states on free atoms' orbitals, made orthogonal by Löwdin's method, and our own script averages over energy, so counts and shares are approximate.", "A shell's centre is the mean energy of the middle 80% of its filled states, over all its element's atoms, and its marks are the means around their 10% and 90% points. Its count includes its share of the bonds, so a formally empty shell has one too.", "Energies are from the valence-band top, and states are counted down to −17 eV. A shell may have gaps between its marks, so its centre is a mean and needn't be a level. Weight in a distant band can pull a mark far out, and the centre too.", "The shares of the highest filled and the lowest empty state are means over any states that are degenerate with them. Those within 0.3 eV can differ, since a flatter band nearby can outweigh that state.", "The rest of the states lies in shells that aren't named, such as most elements' outer s, or in no orbital, as between the atoms. Most metals' empty p shells aren't projected on, so their neighbours' counts and shares take in part of that weight.", "The empty d shell of Ca is projected on for the shares, and not for the counts.", "The d shell of Ca is wide enough to take in part of the neighbours' states, so its weight in the filled states can be too high.", "These states are calculated without spin–orbit coupling, which would split Bi 6p and I 5p.", "The remaining notes are on the crystal's structure and ground state.", "Without spin–orbit coupling, the gap in r²SCAN+rVV10 of a compound of Pb, Bi or Po can be far wider than the real one, as it is in PbTe and Bi₂Te₃.", "With spin–orbit coupling a gap in r²SCAN+rVV10 is usually too narrow, so it needn't be nearer the real one than the gap without."], "values": {"filled_shells": {"Bi 6s": {"electrons_per_atom": 1.8, "centre_eV": -9.76, "lower_mark_eV": -9.9, "upper_mark_eV": -9.5}, "Bi 6p": {"electrons_per_atom": 5.1, "centre_eV": -1.0, "lower_mark_eV": -2.3, "upper_mark_eV": -0.5}, "I 5p": {"electrons_per_atom": 5.7, "centre_eV": -3.44, "lower_mark_eV": -4.4, "upper_mark_eV": -2.7}}, "shares_within_0.3_eV_of_the_valence_band_top_percent": {"Bi 6p": 67, "Ca 3d": 28, "I 5p": 3, "the rest": 2}, "shares_within_0.3_eV_of_the_conduction_band_bottom_percent": {"Ca 3d": 87, "I 5p": 2, "Bi 6p": 1, "the rest": 10}, "shares_of_the_highest_filled_state_percent": {"Bi 6p": 69, "Ca 3d": 25, "I 5p": 4, "the rest": 1}, "shares_of_the_lowest_empty_state_percent": {"Ca 3d": 88, "I 5p": 1, "the rest": 11}}, "structure": {"cell": {"a": 19.594, "b": 4.524, "c": 8.924, "beta": 104.22}, "sites": [["Ca", "4i", 0.163, 0, 0.0968], ["Ca", "4i", 0.4958, 0, 0.7586], ["Bi", "2a", 0, 0, 0], ["I", "2c", 0, 0, 0.5], ["I", "4i", 0.331, 0, 0.158], ["I", "4i", 0.3293, 0, 0.6577]], "relaxed_in": "r²SCAN+rVV10", "starting_structure": "a calculated one from the Alexandria database"}, "ground_state": {"method": "r²SCAN+rVV10", "program": "our DFT code", "energy_above_hull_meV_per_atom": 6, "magnetic_order": "none"}, "run_times": {"this_property": ["Our DFT code, r²SCAN+rVV10 single point with density of states, 2 runs (10 atoms, 108 k-points, 1,183-point k-mesh for the density of states): 51 to 94 s each on 16 vCPUs.", "Of these, the runs added for the analysis of the shells (methods run: r²SCAN+rVV10) used 14 vCPU-minutes.", "Of these, the runs added for the analysis of the band edges (methods run: r²SCAN+rVV10) used 25 vCPU-minutes.", "A calculation may also rest on runs that weren't added for it."]}}